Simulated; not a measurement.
{"stack_from_the_bottom_up": "RuAl(110) | about 7.5 C atoms per nm² | RuAl(110)", "subject": "The electrical resistance and the adhesion of a join that holds foreign atoms, such as an etch, a precursor or the air leaves, as at the floor of a via in a chip's wiring.", "series": ["Conductors on both sides of about 7.5 C atoms per nm² (what changes is the conductor)", "RuAl(110) | about 7.5 C atoms per nm² | another conductor (what changes is that conductor, and with it the match of the lattices)", "C between two crystals of RuAl(110) (what changes is its amount)", "About 7.5 foreign atoms per nm² between two crystals of RuAl(110) (what changes is their element)"], "method": {"structure": "Plane-wave PAW r²SCAN in our DFT code, at 0 K, with a smooth cutoff centred on 450 eV and no spin–orbit coupling. The slab has 113 atoms and 63 Å², with vacuum beyond it and a dipole correction. Its crystals share one plane lattice, at which each bulk was relaxed along the normal. Each lead's outer planes keep that bulk's spacing, and the upper ones move as one block. The rest was relaxed with 12 k-points in the plane and 0.2 eV of Gaussian smearing, without spin.", "search": "The learned potentials PET-MAD-XS and PET-MAD proposed forms, in 1,800 relaxations and short anneals. Those varied each crystal's translation and twin, the foreign atoms' places, those of a compound's unlike atoms, and the number of each lead's atoms at its face (by whole formula units), which come from or go to its bulk. The first, independent searches ended 0.00, 0.20, 0.32 and 0.41 J/m² over PET-MAD's lowest, and others went on from their forms, so a lower one may well exist. r²SCAN relaxed 13 forms, and the lowest that kept both leads' crystals whole is given. The faces, their orientation and the repeat were chosen, and the foreign atoms were kept at the join and from forming a gas's molecules, so their loss wasn't tried.", "resistance": "Landauer transmission at zero bias between two semi-infinite perfect crystals, from plane-wave PAW DFT in our DFT code, in r²SCAN, PBEsol and LAK (the meta-GGA of Lebeda, Aschebrock and Kümmel), all on one structure. The junction's potential comes from a slab of 213 atoms, with about 15 Å or more of each crystal, k-points that span 38 Å or more, a Gaussian smearing of 0.1 eV and no search for lower electronic states. Each crystal's potential comes from a bulk run of its own. The plane waves fade out smoothly around 450 eV in r²SCAN, 390 eV in PBEsol and 570 eV in LAK. The conductance per area, G, is averaged over the electrons' energies at 300 K, with the atoms at rest, and is summed over 86 inequivalent k-points in r²SCAN, on a fixed mesh of 14×12. With G₁ and G₂ the perfect crystals' ballistic conductances, the specific resistance is 1/G − (1/G₁ + 1/G₂)/2, a formula that takes the arriving electrons' directions to be randomised. 1 fΩ m² is 10⁻¹⁵ Ω m².", "adhesion": "The work of separation is the least that was found for a cut at the join, with the foreign atoms free to take any place on either face, so a fast crack may need more. The leads' atoms only relax after each such move, though that can rebuild a face. None comes from or goes to the bulk on parting, so the faces keep any vacancies of the join. The potentials relaxed 805 partings, and r²SCAN their best 6. Those came from two independent searches, whose works agreed within 0.01 J/m². They tried other places for the foreign atoms only in cuts that ran among them or within about a plane of the nearest, though then from any depth, and only relaxed the other cuts. Each half keeps the stack's plane lattice, and was shaken and relaxed by r²SCAN, with no other search for reconstructions. The energies are single points with 26 k-points and 0.15 eV of smearing, extrapolated to none, each with a search for lower electronic states, which tries other magnetic orders in r²SCAN only. PBEsol and RPBE use r²SCAN's structures, scaled evenly to their own mean volume of the two leads."}, "checks_and_errors": {"resistance": "This method missed its lab check. On sharp joins of 27 pairs of elemental metals, the main method differed from the resistances measured in cold, mostly sputtered multilayers by a factor of 1.8 on average, with 16 too high, and several off by over threefold. A magnet counted by a quarter of the sum of its two spins' resistances. Without the 4 pairs that mix most in those samples the mean factor was 1.6. Where two pairs' measurements differ by over 75%, it ordered them rightly 83% of the time. Through a layer of h-BN it was many orders of magnitude under the one measurement, whose transferred sheet may not have been in clean contact. We found no usable measurement for a conducting liner, a residue or a compound's join. As a second code, SIESTA with TBtrans repeated 88 of our smaller junctions in PBEsol, on the same structures and by the same formula. Of those, 53 had a liner or residue, and 81 were drawn at random. It gave no result on 2 more. It hadn't finished 2 more. Our DFT code's whole resistance differed from SIESTA's by a median 1.9%, and by at most 17%.", "adhesion": "Works of adhesion missed our lab check, on 12 similar pairs, nearly all with Cu. Clean cells at 0 K differed from the measurements, most of which were made hot, by 99% of their size on average (10 too high).", "our_tests_of_these_stacks": "In 12 stacks, longer leads with refined k-points moved the resistance by under 4%, but by 9% through graphene. In eight, denser k-points moved the work by under 1%. The structure is far less sure. Nearly tied forms have differed twofold in resistance. In ten such joins a repeat of 1.6 to 2 times the area, with nearly the same amount, changed the resistance by a median 11% and by up to 33%. It changed the work by a median 11% and by up to 43%, except that the weakest join's doubled. Those changes include any misses of the searches. In 12 drawn at random, a search of twice the effort from another seed ended over 0.01 J/m² lower twice and higher twice, by up to 0.09 J/m² (about 4% of a typical work). ", "limits": "A join with foreign atoms is in the lowest form that was found with the conductors' faces free to rearrange, and not as a process would leave it. Leads of one conductor are aligned or twinned, so their clean join has no ordinary grain boundary and little or no resistance, whereas two conductors' has its own. The repeat is too small for wide islands. Semilocal functionals can make an oxide or a halide conduct too well."}, "layers_in_r²SCAN": {"lower RuAl": {"crystal": "CsCl type", "surface_cells": 5, "principal_strains_in_the_plane_percent": [0.0, 0.0], "strain_along_the_normal_percent": 0.0}, "C": {"atoms": {"C": 5}, "atoms_per_nm2": 7.9, "range_of_their_heights_A": 1.64}, "upper RuAl": {"crystal": "CsCl type", "surface_cells": 5, "principal_strains_in_the_plane_percent": [0.0, 0.0], "strain_along_the_normal_percent": 0.0, "least_angle_between_its_closest_rows_and_those_of_the_crystal_below_deg": 0}, "the_conductor's_atoms_at_the_join_beyond_two_perfect_faces": 8}, "resistance": {"by_method": {"r²SCAN": {"specific_resistance_fOhm_m2": 1.71, "conductance_per_fOhm_m2": 0.4082, "perfect_crystal's_ballistic_conductance_per_fOhm_m2": 1.36, "percent_of_channels_reflected": 69.9, "change_in_the_resistance_on_every_other_k_point_percent": -0.4}, "PBEsol": {"specific_resistance_fOhm_m2": 1.63, "conductance_per_fOhm_m2": 0.4229, "perfect_crystal's_ballistic_conductance_per_fOhm_m2": 1.36, "percent_of_channels_reflected": 69.0, "change_in_the_resistance_on_every_other_k_point_percent": -0.2}, "LAK": {"specific_resistance_fOhm_m2": 1.78, "conductance_per_fOhm_m2": 0.397, "perfect_crystal's_ballistic_conductance_per_fOhm_m2": 1.35, "percent_of_channels_reflected": 70.7, "change_in_the_resistance_on_every_other_k_point_percent": -0.4}}, "range_across_methods_as_percent_of_their_mean": 8.7, "what_it_adds_to_a_via_of_10_by_10_nm_in_r²SCAN_ohm": 17.1}, "adhesion": {"the weakest cut": {"work_of_separation_J_m2": {"r²SCAN": 4.15, "PBEsol": 4.43, "RPBE": 3.43}, "C_atoms_on_each_half": {"lower": 4, "upper": 1}, "outer_layers_of_each_relaxed_half_ending_at_its_face": {"lower": "5 Al + 5 Ru / 4 Al + 4 C + 4 Ru", "upper": "5 Al + 5 Ru / 5 Al + 5 Ru / 1 C"}, "work_functions_of_the_parted_faces_in_r²SCAN_eV": {"lower half": 4.68, "upper half": 5.02}}}, "the_last_work_in_two_codes_by_r²SCAN_on_the_relaxation's_k_points_J_m2": {"VASP": 4.18, "our DFT code": 4.17}, "other_low_forms": [{"r²SCAN_energy_over_the_given_form_J_m2": 0.046, "r²SCAN_specific_resistance_fOhm_m2": 1.59}, {"r²SCAN_energy_over_the_given_form_J_m2": 0.057, "r²SCAN_specific_resistance_fOhm_m2": 1.59}], "with_copper_for_comparison": {"Cu(111) | about 7.5 C atoms per nm² | Cu(111)": {"specific_resistance_fOhm_m2": {"r²SCAN": 0.567, "PBEsol": 0.557, "LAK": 0.581}, "work_of_separation_J_m2": {"r²SCAN": 2.4, "PBEsol": 2.69, "RPBE": 1.56}}}, "bonds_and_charges_in_r²SCAN": {"C": {"its_atoms": {"C": {"atoms": 5, "mean_bader_charge_e": -0.77, "mean_hirshfeld_moment_muB": 0.0}}, "their_neighbours": {"C-C": {"shortest_A": 1.44, "within_1.82_A": {"for_each_atom": 1.2, "mean_A": 1.46}}, "C-Al": {"shortest_A": 2.08, "within_2.36_A": {"for_each_atom": 1.0, "mean_A": 2.2}}, "C-Ru": {"shortest_A": 2.03, "within_2.65_A": {"for_each_atom": 3.8, "mean_A": 2.13}}}, "the_leads'_atoms_within_its_range_of_heights": {"Al": {"atoms": 4, "mean_bader_charge_e": 1.85, "mean_hirshfeld_moment_muB": 0.0}, "Ru": {"atoms": 4, "mean_bader_charge_e": -1.08, "mean_hirshfeld_moment_muB": 0.0}}, "the_leads'_atoms_that_it_touches_beyond_that_range": {"Al": {"atoms": 3, "mean_bader_charge_e": 2.19, "mean_hirshfeld_moment_muB": 0.0}, "Ru": {"atoms": 6, "mean_bader_charge_e": -1.32, "mean_hirshfeld_moment_muB": 0.0}}}, "the leads' deeper relaxed planes": {"lower RuAl": {"Al": {"atoms": 10, "mean_bader_charge_e": 2.11, "mean_hirshfeld_moment_muB": 0.0}, "Ru": {"atoms": 10, "mean_bader_charge_e": -2.23, "mean_hirshfeld_moment_muB": -0.01}}, "upper RuAl": {"Ru": {"atoms": 10, "mean_bader_charge_e": -2.22, "mean_hirshfeld_moment_muB": -0.01}, "Al": {"atoms": 10, "mean_bader_charge_e": 2.12, "mean_hirshfeld_moment_muB": 0.0}}}, "net_bader_charge_e_per_nm2": {"C": -6.1}}, "notes": ["From the bottom up, the repeat's layers of atoms around the C are 5 Al + 5 Ru / 5 Al + 5 Ru / 2 C / 4 Al + 4 Ru + 1 C / 2 C / 5 Al + 5 Ru / 5 Al + 5 Ru, with 2.1, 1.4, 0.7, 0.7, 1.5 and 2.1 Å between their mean heights. Those foreign atoms have 3 bonds to each other. The plane there that the fewest bonds between the leads' atoms cross has 82% as many as in the lower crystal, counting a bond as fading from 2.66 to 2.97 Å.", "r²SCAN found moments of up to 0.3 μB in the stack, 0.4 μB in the lower half and 0.4 μB in the upper half, counting the slab's far faces. The other methods' single points lost them, so those moments may be an artefact of r²SCAN."], "structure": {"about": "The relaxed slab. Its first 20 atoms and its next 20 are perfect crystal, which the lower and the upper lead continue.", "cell_A": [[7.3069, 0.0, 0.0], [2.4356, 8.6113, 0.0], [0.0, 0.0, 35.0]], "atoms_A": [["Al", 7.307, 2.583, 8.609], ["Al", 2.436, 6.028, 8.609], ["Al", 2.436, 0.861, 8.609], ["Al", 4.871, 4.306, 8.609], ["Al", 7.307, 7.75, 8.609], ["Ru", 4.871, 1.722, 8.609], ["Ru", 7.307, 5.167, 8.609], ["Ru", 0.0, 0.0, 8.609], ["Ru", 2.436, 3.445, 8.609], ["Ru", 4.871, 6.889, 8.609], ["Al", 6.089, 0.861, 6.5], ["Al", 1.218, 4.306, 6.5], ["Al", 3.653, 7.75, 6.5], ["Al", 3.653, 2.583, 6.5], ["Al", 6.089, 6.028, 6.5], ["Ru", 3.653, 0.0, 6.5], ["Ru", 6.089, 3.445, 6.5], ["Ru", 8.525, 6.889, 6.5], ["Ru", 1.218, 1.722, 6.5], ["Ru", 3.653, 5.167, 6.5], ["Ru", 2.469, 3.512, 25.554], ["Ru", 0.034, 0.068, 25.554], ["Ru", 7.341, 5.235, 25.554], ["Ru", 4.905, 1.79, 25.554], ["Ru", 4.905, 6.957, 25.554], ["Al", 7.341, 2.651, 25.554], ["Al", 7.341, 7.818, 25.554], ["Al", 4.905, 4.374, 25.554], ["Al", 2.469, 0.929, 25.554], ["Al", 2.469, 6.096, 25.554], ["Ru", 1.252, 1.79, 27.664], ["Ru", 8.559, 6.957, 27.664], ["Ru", 6.123, 3.512, 27.664], ["Ru", 3.687, 0.068, 27.664], ["Ru", 3.687, 5.235, 27.664], ["Al", 6.123, 0.929, 27.664], ["Al", 6.123, 6.096, 27.664], ["Al", 3.687, 2.651, 27.664], ["Al", 3.687, 7.818, 27.664], ["Al", 1.252, 4.374, 27.664], ["Al", 3.543, 7.652, 14.79], ["Al", 3.705, 2.643, 14.898], ["Al", 6.035, 6.052, 14.858], ["Al", 6.075, 0.832, 14.891], ["Al", 1.325, 4.324, 14.779], ["Ru", 8.458, 6.844, 15.046], ["Ru", 1.208, 1.735, 15.018], ["Ru", 3.674, 5.171, 14.983], ["Ru", 3.597, 0.054, 15.012], ["Ru", 6.219, 3.464, 15.116], ["Al", 2.427, 6.019, 12.813], ["Al", 2.442, 0.853, 12.781], ["Al", 4.875, 4.31, 12.832], ["Al", 7.308, 7.74, 12.832], ["Al", 7.295, 2.593, 12.814], ["Ru", 7.299, 5.166, 12.828], ["Ru", 7.298, 0.019, 12.812], ["Ru", 2.448, 3.415, 12.797], ["Ru", 4.871, 6.902, 12.802], ["Ru", 4.874, 1.718, 12.844], ["Al", 1.217, 4.309, 10.711], ["Al", 3.65, 7.752, 10.702], ["Al", 3.663, 2.578, 10.7], ["Al", 6.093, 6.027, 10.705], ["Al", 6.084, 0.868, 10.706], ["Ru", 6.087, 3.445, 10.711], ["Ru", 8.524, 6.893, 10.709], ["Ru", 1.213, 1.724, 10.7], ["Ru", 3.656, 5.165, 10.709], ["Ru", 3.66, -0.002, 10.699], ["Ru", 3.618, 0.105, 19.155], ["Ru", 3.702, 5.246, 19.175], ["Ru", 1.229, 1.807, 19.14], ["Ru", 8.498, 6.92, 19.144], ["Ru", 6.208, 3.485, 19.063], ["Al", 3.616, 7.797, 19.276], ["Al", 1.334, 4.373, 19.362], ["Al", 6.092, 0.859, 19.302], ["Al", 6.085, 6.082, 19.305], ["Al", 3.777, 2.772, 19.387], ["Ru", 4.903, 6.982, 21.341], ["Ru", 2.479, 3.503, 21.383], ["Ru", 0.036, 0.084, 21.346], ["Ru", 7.336, 5.226, 21.335], ["Ru", 4.911, 1.772, 21.353], ["Al", 2.468, 6.1, 21.332], ["Al", 7.337, 2.662, 21.348], ["Al", 7.346, 7.803, 21.341], ["Al", 4.916, 4.387, 21.343], ["Al", 2.466, 0.936, 21.368], ["Ru", 3.689, 5.237, 23.452], ["Ru", 1.248, 1.794, 23.464], ["Ru", 8.561, 6.959, 23.452], ["Ru", 6.12, 3.509, 23.456], ["Ru", 3.691, 0.067, 23.46], ["Al", 1.245, 4.38, 23.464], ["Al", 6.126, 0.926, 23.462], ["Al", 6.122, 6.097, 23.45], ["Al", 3.694, 2.647, 23.469], ["Al", 3.689, 7.819, 23.458], ["C", 1.914, 0.283, 16.268], ["Al", 2.517, 6.078, 17.091], ["Al", 7.352, 5.0, 17.069], ["C", 3.136, 0.451, 17.081], ["Ru", 2.33, 3.447, 17.065], ["C", 7.666, 2.826, 16.502], ["Ru", 4.883, 1.786, 17.12], ["C", 7.073, 2.177, 17.639], ["Ru", 4.877, 7.012, 17.081], ["Al", 4.765, 4.366, 17.08], ["Al", 7.393, 7.767, 17.086], ["Ru", 7.324, 0.12, 17.086], ["C", 2.863, 1.632, 17.906]]}, "run_times": ["r²SCAN relaxation of a bulk crystal, in our DFT code (2 atoms): 8 s on 16 vCPUs (AMD EPYC).", "r²SCAN relaxation of the bulk crystals on their common plane lattice, in our DFT code (2 atoms): 12 s on 16 vCPUs (AMD EPYC).", "search for the stack's forms with the learned potentials PET-MAD-XS and PET-MAD, 7 runs (103 to 113 atoms): 1,087 to 3,630 s each on 16 vCPUs (AMD EPYC, Intel Xeon).", "r²SCAN relaxation of the stack, in our DFT code, 13 runs (103 to 113 atoms): 13 to 22 s each on one H200.", "r²SCAN single point of a strained bulk crystal, in our DFT code (2 atoms): 20 s on 16 vCPUs (AMD EPYC).", "r²SCAN single point, in our DFT code, 5 runs (51 to 113 atoms): 35 to 61 s each on one H200.", "search for the weakest cut with the learned potentials PET-MAD-XS and PET-MAD, 2 runs (113 atoms): 241 to 262 s each on 16 vCPUs (AMD EPYC).", "r²SCAN relaxation of one of the parted halves, in our DFT code, 12 runs (51 to 62 atoms): 8 to 14 s each on one H200.", "PBEsol relaxation of a bulk crystal, in our DFT code (2 atoms): 9 s on 16 vCPUs (AMD EPYC).", "PBEsol single point, in our DFT code, 3 runs (51 to 113 atoms): 12 to 16 s each on one H200.", "RPBE relaxation of a bulk crystal, in our DFT code (2 atoms): 11 s on 16 vCPUs (AMD EPYC).", "RPBE single point, in our DFT code, 3 runs (51 to 113 atoms): 11 to 17 s each on one H200.", "r²SCAN transmission in our DFT code, 3 runs (213 atoms): 61 to 65 s each on one H200.", "PBEsol transmission in our DFT code (213 atoms): 60 s on one H200.", "LAK transmission in our DFT code (213 atoms): 80 s on one H200."]}